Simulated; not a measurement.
{"formula": "ScPd5", "space_group": "P-62m", "property": "optical response and colour of a metal", "method": {"name": "r²SCAN", "program": "dft", "known_error": "In our tests on 21 metals, its reflectance near 633 nm missed the measured one by 4 percentage points in the median, but by 19 to 28 in copper, TiN and AuAl₂, and in an earlier test by 38 in VN."}, "notes": ["The spectrum is that of independent particles, without local fields or spin–orbit coupling. The free electrons' damping isn't calculated, but taken as 0.1 eV. The transitions between bands are smeared by 0.1 eV, and their lifetimes, which would smooth peaks and dips, are left out.", "A reflectance is a flat surface's at normal incidence, and the colour is that of its mirror reflection in daylight. They and ε are means over polarisations. The film is free-standing and has that mean ε, and the sunlight is AM1.5G. The sphere is far smaller than the wavelength, and a value for a range is a mean over photon energy.", "The lowest plasmon is taken as the first energy at which ε₁ rises through zero with an ε₂ under 2, or under 5 if that zero is sharp. The strongest peak of energy loss can lie far higher. Over 8 eV ε₁ often grazes zero, so the plasmon can be many eV wide, and another zero could have counted. Its energy hasn't been tested against measurement."], "structure": {"cell": {"a": 4.871, "c": 4.525}, "sites": [["Sc", "1a", 0, 0, 0], ["Pd", "2c", "1/3", "2/3", 0], ["Pd", "3g", 0.3407, 0, 0.5]], "relaxed_in": "r²SCAN", "starting_structure": "a calculated one from the Open Quantum Materials Database"}, "values": {"unscreened_plasma_energy_of_free_electrons_eV": 4.78, "least_unscreened_plasma_energy_over_polarisations_eV": 4.33, "polarisation_of_plasmon_and_onset": "across c", "lowest_plasmon_eV": 8.93, "interband_onset_eV": null, "reflectance_percent": {"450 nm": 53, "550 nm": 60, "633 nm": 62, "650 nm": 62}, "permittivity_at_633_nm": {"ε1": -6.5, "ε2": 26}, "interband_ε2": {"0.5 eV": 42, "0.75 eV": 34, "1 eV": 27, "1.25 eV": 30, "1.5 eV": 27, "2 eV": 25, "3 eV": 13, "5 eV": 7.4}, "plasmonic_quality_−ε1/ε2_at_633_nm": 0.24, "colour_CIELAB": {"L*": 82, "a*": -1, "b*": 6, "C*": 6}, "sunlight_absorbed_by_an_opaque_piece_percent": 40, "daylight_through_a_10_nm_film_percent": 20, "width_of_hyperbolic_range_eV": 0.0, "absorption_of_a_small_sphere_in_water_um2_per_um3": {"400 to 700 nm": 15, "700 to 1350 nm": 4.9}, "mean_interband_ε2_from_800_to_2500_nm": 31}, "ground_state": {"method": "r²SCAN", "program": "dft", "energy_above_hull_meV_per_atom": 19, "magnetic_order": "none"}, "notes_on_the_results": {"notes": ["The free electrons' plasma energy is 4.78 eV (5.0 across c and 4.3 along c). The plasmon is given for light polarised across c, where the crystal conducts best. That polarisation's ε₁ first rises through zero at 1.57 eV, but with an ε₂ of 22 that is too damped to count as a plasmon. The lowest zero that is sharp, or has little loss, is the plasmon at 8.93 eV.", "For light polarised across c, the ε₂ of the transitions between bands is already over 1 at 0.3 eV, the lowest energy that is looked at, so no onset is given. A clear window, in which it stays under 1 just above the plasmon, is looked for only where the plasmon lies under 5 eV.", "At 633 nm, by axis, ε is −1.0 + 23i across c and −17 + 34i along c. Depending on the polarisation, it reflects 56% across c and 72% along c, a contrast of 15 points by the unrounded values.", "The absorption of a small sphere of it in water has no strong, clear peak between 0.5 and 5 eV, but rises to 71 μm² per μm³ by 5 eV. The sphere's plasmon needs ε₁ near −3.5 and a small ε₂.", "From 0.72 eV to 1.57 eV, ε₁ is negative for one polarisation and positive for another, and that is the widest of several such stretches. But to count as hyperbolic it has to be larger in size than ε₂ in both, and no such range is 0.05 eV wide. Within that stretch it comes nearest at 0.97 eV, where ε is −13 + 29i across c and 15 + 31i along c.", "The remaining notes are on the crystal's structure and ground state.", "The crystal lies 19 meV per atom above another structure of this formula, one from OQMD in space group Cmmm."]}, "run_times": {"this_property": ["r²SCAN single point with independent-particle optics (6 atoms, 810 k-points, 111 bands, k·p interpolation between the k-points): 78 s on 4 vCPUs (AMD EPYC)."]}}